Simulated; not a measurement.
{"formula": "CaV4O6", "space_group": "P2_1/m", "property": "relaxed structure and formation energy", "method": {"name": "r²SCAN+U (U = 1 eV on V)", "program": "dft", "known_error": "On oxides and halides with a U in our tests, it missed measured formation enthalpies by 0.03 eV per atom and volumes by 1% on average. Its competing phases and elements may have used any of our builds. Put on one zero, their energies agreed within 0.13 meV per atom in nine of ten, but about one magnetic run in fifty ended in another state."}, "notes": ["A learned potential took the relaxation's first steps, and DFT finished it. No distortion of lower symmetry was looked for, except any that an order of spins or orbitals brings, so the crystal may be unstable against one.", "The hull is built from a list of measured and predicted phases of these elements, in the same method. Most of those were relaxed by a learned potential and then loosely by DFT, which in a few left the potential's cell as it was.", "The energies of the metals with a U, and of O₂, F₂ and Cl₂, each have a shift that is fitted to measured formation enthalpies.", "A label such as V1 counts that element's sites, in the structure's order.", "The formation energy is relative to fcc Ca, V's fitted energy and O₂'s fitted energy.", "Its gap is called direct or indirect in the zone of the magnetic cell, which is twice as large as the crystal's primitive cell and folds its bands.", "In our tests on oxides, the gap in r²SCAN with a U missed measured ones by 0.5 eV on average, and was about as often too wide as too narrow.", "r²SCAN+U can choose the wrong magnetic order, or give one to a crystal that really has none.", "With a U, an order of the d orbitals can distort a crystal far more than it really does."], "caution": "Some of these results are doubtful; see the notes after them.", "structure": {"cell": {"a": 3.039, "b": 15.339, "c": 5.14, "beta": 106.02}, "sites": [["Ca", "2e", 0.1485, 0.25, 0.3141], ["V", "4f", 0.0978, 0.6344, 0.1856], ["V", "4f", 0.3774, 0.5425, 0.7165], ["O", "2a", 0, 0, 0], ["O", "2e", 0.8133, 0.25, 0.6637], ["O", "4f", 0.2633, 0.0825, 0.5481], ["O", "4f", 0.4629, 0.6551, 0.9112]], "relaxed_in": "r²SCAN+U (U = 1 eV on V)", "before_relaxation": {"source": "a calculated one from the Materials Project", "space_group": "Cmcm", "cell": {"a": 3.111, "b": 10.057, "c": 15.437}, "sites": [["Ca", "4c", 0, 0.1509, 0.25], ["V", "8f", 0, 0.0976, 0.634], ["V", "8f", 0, 0.3614, 0.5426], ["O", "4a", 0, 0, 0], ["O", "4c", 0, 0.8218, 0.25], ["O", "8f", 0, 0.2763, 0.0884], ["O", "8f", 0, 0.47, 0.6587]]}}, "values": {"formation_energy_eV_per_atom": -2.544, "energy_above_hull_meV_per_atom": 17, "band_gap_eV": 0.11, "gap_is_direct": false, "least_direct_gap_eV": 0.25, "density_g_per_cm3": 4.9, "volume_Å3_per_atom": 10.47, "magnetic_order": "antiferromagnetic", "kind_of_order_is_decided_in_this_method": true, "net_moment_μB_per_formula_unit": 0.0, "dimensions_of_bonding": 3, "is_polar": false, "nearest_neighbours_Å": {"V–O": 1.92, "Ca–O": 2.3}, "neighbours": {"Ca": "8 O (6 at 2.30 to 2.39 and 2 at 2.82 Å) [1 more O at 3.21 Å]", "V1 and V2": "6 O at 1.92 to 2.26 Å [VO₆ octahedron, uneven bonds, angles 82 to 98°]", "O1": "6 V (2 at 2.15, 2 at 2.19 and 2 at 2.26 Å)", "O2": "2 V at 1.92 Å (134° apart) and 2 Ca at 2.30 Å", "O3": "5 V at 2.06 to 2.19 Å and 1 Ca at 2.82 Å", "O4": "3 V (1 at 1.98, 1 at 2.05 and 1 at 2.08 Å) and 2 Ca at 2.37 and 2.39 Å"}, "shortest_distances_of_other_pairs_Å": {"V–V": 2.85, "Ca–Ca": 3.04, "Ca–V": 3.04}, "lowest_mixture_of_other_formulas": [{"formula": "CaV2O4", "space_group": "P2_1/c", "share_of_atoms": 0.636, "formation_energy_eV_per_atom": -2.81, "structure_is_from": "the Materials Project"}, {"formula": "VO", "space_group": "Pmmn", "share_of_atoms": 0.364, "formation_energy_eV_per_atom": -2.125, "structure_is_from": "the Materials Project"}], "energy_above_that_mixture_meV_per_atom": 17}, "notes_on_the_results": {"notes": ["The crystal's relaxation began in space group Cmcm with 22 atoms in the primitive cell, and didn't keep that symmetry.", "Through its 8 O, Ca shares faces with 2 Ca, edges with 10 V, and corners with 6 V. Through its 6 O, V1 shares edges with 3 Ca and 7 V, and corners with 2 Ca and 4 V (V–O–V 134 to 180°). Through its 6 O, V2 shares edges with 2 Ca and 10 V, and corners with 1 Ca and 4 V (V–O–V 175 to 180°).", "No other structure of this formula was found to lie lower.", "Occupations of the d shells' natural orbitals, out of 1 for each spin, with U = 1 eV on V: V1, majority 0.97 × 2, 0.60, 0.22, 0.18 and minority 0.17, 0.16, 0.08, 0.07 × 2; V2, majority 0.98, 0.97, 0.56, 0.23, 0.17 and minority 0.19, 0.15, 0.08 × 3.", "The electrons with a U may settle in several states, and this is the lowest that a search found in this cell. The orbitals with a U have less symmetry than the starting structure, and the atoms were free to follow."]}, "run_times": {"relaxation_and_ground_state": ["The learned potential PET-OMat, first guess at the structure, which DFT may not use (22 atoms): 7 s on 4 vCPUs (Intel Xeon).", "r²SCAN+U single point, 7 runs (spin-polarised): from 12 s (44 atoms, 12 k-points, light settings) to 2.7 min (44 atoms, 84 k-points) on 4 vCPUs, summing to 6.5 min.", "r²SCAN+U single point, 128 runs: from 8 s (22 atoms, 140 k-points, light settings) to 3.2 min (22 atoms, 225 k-points, spin-polarised, light settings) on 16 vCPUs (AMD EPYC), summing to 1.8 h.", "r²SCAN+U single point, 2 runs (spin-polarised): 4 s (44 atoms, 84 k-points) and 4 s (22 atoms, 384 k-points) on one H100 GPU.", "r²SCAN+U search for the lowest filling of the orbitals, 3 runs (spin-polarised, light settings): from 20 s to 2.2 min (both of those: 22 atoms, 15 k-points) on 4 vCPUs, summing to 3.8 min.", "r²SCAN+U relaxation (22 atoms, 160 k-points, spin-polarised, 13 steps): 3.4 min on 4 vCPUs (Intel Xeon 6975P-C).", "r²SCAN+U relaxation, 17 runs (spin-polarised): from 41 s (22 atoms, 384 k-points, 2 steps) to 8.0 min (22 atoms, 168 k-points, 20 steps) on 16 vCPUs (AMD EPYC), summing to 42 min.", "r²SCAN+U relaxation, 2 runs (spin-polarised): 7 s (22 atoms, 168 k-points, 8 steps) and 12 s (44 atoms, 84 k-points, 15 steps) on one H100 GPU.", "r²SCAN+U single point, 17 runs (spin-polarised, light settings): from 26 s (22 atoms, 225 k-points) to 9.2 min (22 atoms, 140 k-points) on 16 vCPUs (AMD EPYC), summing to 30 min.", "r²SCAN+U single point with band energies, 2 runs (44 atoms, 84 k-points, spin-polarised): 54 s (bands at 11 k-points) and 2.8 min (bands at 127 k-points) on 16 vCPUs.", "Together these used 50 vCPU-hours and 27 s of an H100."]}}